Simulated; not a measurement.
{"material": "amorphous Ge₁₀Sb₈Te₈₂", "family": "infrared chalcogenide glasses", "design": {"base": "Te", "second": "Ge", "second_percent": 10, "third": "Sb", "third_percent": 8, "fourth": null, "fourth_percent": 0}, "nominal_atomic_percent": {"Ge": 10.0, "Sb": 8.0, "Te": 82.0}, "method": "One cell of this glass, which learned potentials quenched from the melt and DFT then relaxed. One cell's values scatter about the glass's. The melts were cooled under a load, which was chosen to bring six trial glasses near their measured densities. So fast a quench leaves more disorder than a real glass has, and the composition may really crystallise or unmix. VASP then calculated the cells in r²SCAN+rVV10 at one k-point, without spin. A learned potential proposes how the ions follow a strain or a field, and directions in which it slides are pinned. That can leave one cell's modulus a fifth too high. The moduli are Voigt's averages, an upper bound. Neighbours are counted within 0.4 Å of the sum of their covalent radii but not across four-membered rings, and their means are over the atoms. The mean bond length averages each kind of bond's median. The formation energy is from the elements' crystals and molecules, with no correction. The electrons' responses are plain r²SCAN's. The spectrum is of independent electrons on a finer mesh, with the empty bands raised by HSE06's shift. Tauc's line is fitted where α is 100,000 to 400,000 per cm. The index is at 1550 nm, from that spectrum alone. The index leaves out the defects' absorption, below the Tauc gap or under 0.25 eV in r²SCAN. A nearly gapless cell's index can be a fifth from the others'.", "check_against_measurements": {"summary": "Against measurements on chalcogenide films and glasses, this method's mean error, and its root-mean-square error in a change, were: density 3% low and 4% (32 cases, and 1 with no value); Young's modulus 14% low and 20% (32 cases); index 7% high and 11% (18 cases); dielectric constant κ 4% high and 24% (8 cases, and 2 with no value); Tauc gap 22% low and 29% (27 cases). Over amorphous materials of all sorts, they were 1% high and 2% for 50 bond lengths, and 1% high and 13% for 53 coordination numbers. Between like materials the Tauc gap did no better than predicting no change. There were too few cases to judge dielectric constant κ. No formation energy or thermal conductivity was compared.", "properties": {"density": {"bar": "met", "least_change_taken_as_resolved": "10%"}, "Young's modulus": {"bar": "missed, with an error in a change of 20%, against a bar of 13% and 44% for predicting no change", "least_change_taken_as_resolved": "22%"}, "refractive index": {"bar": "missed, with an error in a change of 11%, against a bar of 3.5% and 22% for predicting no change", "least_change_taken_as_resolved": "13%"}, "mean bond length": {"bar": "missed, with an error in a change of 2.7% among films, against a bar of 2% and 22% for predicting no change", "least_change_taken_as_resolved": "4%"}, "mean coordination number": {"bar": "missed, with an error in a change of 13% (15% among films), against a bar of 10% and 69% for predicting no change", "least_change_taken_as_resolved": "17%"}}, "failed": {"Tauc gap, between like materials": "an error in a change of 29%, against a bar of 9% and 24% for predicting no change"}}, "atoms_in_the_cell": {"Ge": 10, "Sb": 8, "Te": 82}, "density_g_per_cm3": 5.661, "youngs_modulus_gpa": 20.524, "mean_coordination": 2.5, "mean_bond_length_angstrom": 2.802, "formation_energy_ev_per_atom": 0.085, "refractive_index": 4.92, "tauc_gap_ev": 0.633, "bulk_modulus_gpa": 17.007, "shear_modulus_gpa": 7.901, "hse06_gap_between_levels_at_gamma_ev": 0.684, "failures": ["It gave no response to a field. Its Born charges missed their sum rule by over 0.1 e an atom, as a stalled run's can, and it is left out."], "structure_from_the_learned_potential": {"cubic_cell_side_angstrom": 15.091, "positions_angstrom": {"Ge": [[2.469, 3.378, 6.785], [2.937, 5.715, 9.818], [10.665, 13.671, 9.984], [0.284, 14.121, 14.468], [14.35, 7.749, 13.358], [12.154, 10.164, 11.732], [10.223, 5.561, 3.286], [10.745, 2.561, 8.979], [8.052, 2.312, 4.468], [10.815, 3.933, 6.904]], "Sb": [[13.079, 9.642, 8.126], [9.687, 4.871, 12.125], [2.586, 2.633, 0.96], [4.663, 10.928, 0.652], [13.815, 4.26, 14.841], [6.117, 9.758, 12.378], [3.915, 13.19, 7.808], [10.755, 1.9, 1.583]], "Te": [[0.377, 0.743, 7.209], [5.92, 12.655, 13.867], [10.448, 11.752, 4.006], [9.0, 7.383, 10.769], [6.514, 8.879, 8.115], [0.096, 4.398, 5.802], [12.82, 13.166, 6.536], [9.234, 7.562, 7.588], [2.687, 0.01, 4.747], [14.226, 5.04, 8.442], [8.326, 14.559, 11.468], [13.586, 7.82, 2.252], [8.411, 4.465, 6.013], [4.783, 1.497, 13.673], [9.12, 8.021, 4.718], [3.349, 5.963, 3.177], [10.862, 11.593, 7.834], [13.207, 14.52, 10.581], [0.432, 6.746, 0.378], [7.497, 13.449, 1.039], [8.59, 3.746, 2.072], [1.568, 11.804, 14.86], [15.068, 0.625, 1.4], [9.374, 14.934, 14.714], [15.0, 0.129, 4.431], [1.449, 3.545, 9.388], [1.122, 13.307, 8.099], [14.335, 10.978, 5.66], [12.869, 13.771, 13.772], [7.002, 7.182, 1.569], [6.06, 7.342, 10.726], [9.033, 14.343, 3.815], [8.375, 10.582, 10.048], [12.861, 9.688, 14.161], [0.79, 7.874, 8.502], [11.962, 7.962, 10.374], [5.849, 11.351, 4.077], [11.919, 6.275, 6.75], [2.742, 10.013, 8.594], [4.025, 5.721, 6.895], [12.651, 13.52, 1.505], [3.667, 14.061, 2.416], [10.114, 11.804, 12.051], [1.198, 11.815, 2.573], [1.051, 3.133, 13.632], [4.631, 12.921, 10.589], [6.146, 4.431, 8.207], [7.778, 10.37, 5.848], [1.066, 8.666, 11.706], [14.082, 11.25, 10.344], [8.539, 3.069, 10.267], [4.9, 4.064, 10.799], [6.793, 13.804, 5.354], [0.857, 4.03, 2.774], [7.338, 5.221, 13.62], [5.367, 2.694, 4.394], [2.306, 6.278, 12.401], [12.073, 9.32, 4.89], [7.372, 0.858, 7.545], [12.788, 2.232, 10.563], [5.965, 6.884, 4.082], [4.473, 0.955, 7.726], [4.14, 8.738, 14.163], [4.55, 1.234, 10.721], [10.412, 0.373, 7.635], [4.175, 5.029, 0.691], [2.322, 9.233, 2.706], [2.989, 9.771, 5.663], [11.377, 2.517, 14.018], [7.352, 2.392, 13.929], [10.846, 11.357, 1.363], [1.552, 0.155, 12.499], [7.529, 13.298, 9.088], [7.444, 9.978, 1.352], [5.477, 1.272, 2.076], [11.184, 6.925, 1.151], [13.216, 5.595, 12.411], [12.416, 3.992, 3.216], [1.109, 7.678, 5.633], [11.697, 2.126, 5.23], [8.37, 8.95, 13.921], [2.096, 12.541, 11.71]]}}, "structure_relaxed_by_dft": {"cubic_cell_side_angstrom": 15.281, "positions_angstrom": {"Ge": [[2.316, 3.514, 7.154], [2.91, 5.775, 10.103], [10.946, 13.252, 10.313], [0.334, 14.299, 14.667], [14.674, 7.848, 13.658], [12.429, 10.118, 11.946], [10.553, 5.68, 3.182], [10.605, 2.534, 9.005], [8.264, 2.359, 4.528], [10.818, 4.026, 7.017]], "Sb": [[13.352, 9.66, 8.315], [9.752, 5.019, 11.752], [2.022, 2.074, 1.368], [5.324, 11.254, 0.593], [14.069, 4.482, 15.276], [6.327, 9.744, 12.542], [3.857, 13.281, 8.016], [11.23, 2.131, 1.914]], "Te": [[0.326, 0.727, 7.417], [6.706, 12.744, 13.91], [10.616, 12.098, 3.832], [8.912, 7.538, 10.662], [6.627, 9.434, 7.769], [15.147, 4.425, 6.319], [12.692, 13.306, 6.519], [9.559, 7.61, 7.254], [2.626, 0.099, 4.756], [14.368, 5.071, 8.969], [8.791, 14.69, 10.824], [13.705, 8.002, 2.332], [8.427, 4.572, 6.031], [4.996, 1.522, 13.745], [9.505, 7.89, 4.399], [3.577, 5.364, 3.903], [10.862, 11.753, 8.087], [13.148, 14.72, 10.195], [0.571, 6.975, 0.543], [7.675, 14.012, 1.035], [8.881, 3.781, 2.195], [1.886, 12.142, 14.88], [14.962, 0.367, 1.549], [9.761, 0.088, 15.201], [15.078, 0.126, 4.697], [1.345, 3.572, 9.848], [1.06, 13.441, 8.223], [14.451, 11.187, 5.805], [13.25, 13.82, 13.628], [6.368, 6.631, 1.54], [6.055, 7.449, 10.874], [9.136, 14.624, 4.077], [8.145, 10.694, 9.796], [13.108, 9.771, 14.403], [0.828, 8.185, 8.409], [12.141, 7.974, 10.507], [6.232, 11.466, 4.04], [12.095, 6.312, 6.879], [2.806, 10.149, 8.768], [3.859, 5.882, 7.092], [12.123, 13.559, 0.881], [3.589, 14.285, 2.392], [10.331, 11.635, 12.278], [1.474, 12.088, 2.531], [1.119, 3.2, 14.187], [4.659, 13.197, 10.804], [6.179, 4.591, 8.284], [8.229, 10.566, 5.715], [1.068, 8.775, 11.859], [14.246, 11.344, 10.479], [8.33, 3.178, 10.137], [4.969, 4.173, 10.917], [6.658, 14.029, 5.251], [0.954, 3.962, 3.15], [7.928, 4.997, 13.897], [5.564, 2.67, 4.426], [2.646, 6.64, 12.662], [12.347, 9.5, 4.824], [7.127, 0.909, 7.503], [12.113, 1.832, 11.044], [5.912, 7.048, 4.23], [4.254, 0.857, 7.749], [4.208, 9.19, 14.356], [4.649, 1.273, 10.915], [10.253, 0.473, 7.452], [4.125, 5.023, 1.138], [2.869, 9.693, 2.809], [3.315, 10.049, 5.719], [11.787, 2.72, 14.532], [7.681, 2.205, 13.822], [10.158, 11.361, 1.171], [1.551, 0.37, 12.779], [7.435, 13.496, 8.719], [7.724, 9.612, 1.31], [5.593, 1.395, 2.051], [11.378, 7.091, 1.079], [13.406, 5.717, 12.82], [12.747, 4.201, 3.47], [1.086, 8.377, 5.492], [11.665, 2.124, 5.415], [8.553, 8.656, 14.067], [2.068, 12.943, 11.87]]}}, "run_times": ["melt and quench on a learned NEP in LAMMPS, and an anneal on PET-MAD-S 1.6, 6 runs (100 atoms): 1,245 to 1,275 s each on 4 vCPUs (AMD EPYC).", "r²SCAN+rVV10 relaxation in VASP, 6 runs (100 atoms): 1,326 to 2,856 s each on 16 vCPUs (AMD EPYC, Intel Xeon).", "r²SCAN response to a field in VASP, with no result, 2 runs: 110 to 136 s each on 16 vCPUs (AMD EPYC).", "r²SCAN+rVV10 elastic constants in VASP, 6 runs (100 atoms): 870 to 1,764 s each on 16 vCPUs (AMD EPYC, Intel Xeon).", "HSE06 levels in VASP, 4 runs (100 atoms): 185 to 264 s each on 16 vCPUs (AMD EPYC, Intel Xeon).", "r²SCAN optical spectrum in VASP, 4 runs (100 atoms): 463 to 821 s each on 16 vCPUs (AMD EPYC, Intel Xeon).", "r²SCAN response to a field in VASP, 2 runs (100 atoms): 4,736 to 5,676 s each on 16 vCPUs (AMD EPYC, Intel Xeon).", "r²SCAN+rVV10 force constants in VASP (100 atoms): 657 s on 16 vCPUs (AMD EPYC)."]}